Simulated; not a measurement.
{"formula": "PdGeSeS2", "space_group": "C2/m", "property": "doping limits", "method": {"name": "r²SCAN+rVV10 supercells of the charged native defects, at one k-point, corrected for their size, and set against HSE06's band edges", "program": "VASP 6.6.1, with our DFT code for the band edges and the permittivity, and pydefect 0.10.1 for the correction", "known_error": "Where two crystals' limits differed by 0.75 eV or more, the one with the lower value had reached the higher measured carrier density in 26 of 26 p-type pairs, mostly against three oxides, and 36 of 47 n-type ones, and in wide gaps the limits can be too hopeful by 0.7 eV or more."}, "notes": ["The limits are from vacancies of Pd, Ge, Se and S; interstitial Pd, Ge, Se and S; the antisites S on Pd, S on Ge, Se on Pd, Se on Ge, Pd on S, Pd on Se, Ge on Pd, Pd on Ge, Ge on S and Ge on Se. Net charges are in brackets, with any spin. With its electrons paired, each is taken at its usual charges, or, if it has none, at growing charges of both signs, up to one that is too great for it, and beyond 4 only as far as its ions' full charges lead. Unpaired electrons are tried where one of those states has a level for them. A listed state needn't be the defect's stable one anywhere in the gap, and at a high charge may include carriers that the host traps beside it. The supercell has 50 atoms, and its images lie 10.1 Å apart. There, at one mean-value k-point, away from Γ, VASP relaxed 103 defect structures with PBEsol, and then, with r²SCAN+rVV10, each defect's best at each charge that it held. A relaxation stops, often at its first step in the second functional, once it is predicted to gain under 4 meV more in the first or 8 meV in the second, and that gain is counted. One that runs out of steps may have up to 50 meV left. The size correction (after Kumagai and Oba) uses a static permittivity of 6.4 to 11.7 by axis.", "A limit is the Fermi level at which the first of these native defects costs nothing, and says nothing of whether a dopant dissolves or is shallow.", "The remaining notes are on the crystal's structure and ground state.", "The gap in r²SCAN+rVV10 is typically 20 to 30% too narrow, by our tests."], "values": {"host_band_gap_eV": 2.04, "p_type_limit_above_valence_band_eV": 0.16, "n_type_limit_below_conduction_band_eV": -0.2, "growth_for_these_limits": "the best for each doping"}, "structure": {"cell": {"a": 14.324, "b": 3.502, "c": 9.364, "beta": 107.33}, "sites": [["Pd", "4i", 0.1174, 0, 0.4823], ["Ge", "4i", 0.4152, 0, 0.1904], ["Se", "4i", 0.4118, 0, 0.7071], ["S", "4i", 0.1294, 0, 0.9646], ["S", "4i", 0.3251, 0, 0.3476]], "relaxed_in": "r²SCAN+rVV10", "starting_structure": "a calculated one from the Open Quantum Materials Database"}, "ground_state": {"method": "r²SCAN+rVV10", "program": "our DFT code", "energy_above_hull_meV_per_atom": 2, "magnetic_order": "none"}, "notes_on_the_results": {"notes": ["Aligned by the mean electrostatic potential, HSE06's valence-band top lies 0.46 eV below r²SCAN+rVV10's, and its conduction-band bottom 0.34 eV above r²SCAN+rVV10's, whose gap is 1.24 eV with the supercell's settings. The chemical potentials are bounded by the crystal's competing phases, calculated in our DFT code with r²SCAN+rVV10 at 0 K. Any lower form of its own formula is ignored. These energies put the crystal 2 meV per atom above its competing phases of other formulas, which is within the functional's error, so it is taken as level with them, which narrows the chemical potentials' range or fixes them.", "p-type limit: 0.16 eV, counted from the valence-band top into the gap. With the Fermi level there, Ge on Pd (+, spin 1/2) costs nothing. By HSE06's edges that is too near the edge to tell whether p-type doping is hindered. This is with chemical potentials, counted from the elements at 0 K, of −0.64 eV for Pd, −0.60 eV for Ge, −0.17 eV for Se and −0.30 eV for S, in equilibrium with solid PdGeS₃ from the Materials Project, solid PdGeSe₃ from Alexandria, solid PdSe₂ (structure by analogy) and solid PdGeS (structure by analogy). The limit depends on how stable solid PdGeSe₃, solid PdSe₂ and solid PdGeS really are, for which only a predicted structure was used.", "In that growth, with the Fermi level at the valence-band top, the formation energies, in the order in which the donors would pin it, are −0.16 eV for Ge on Pd (+, spin 1/2), −0.10 eV for Ge on Pd (2+), 0.10 eV for interstitial Pd (2+), 0.11 eV for interstitial Ge (2+), 0.42 eV for Se on Pd (2+), 0.92 eV for interstitial Pd (3+, spin 1/2), 0.38 eV for interstitial Pd (+, spin 1/2), 0.43 eV for Se on Pd (+, spin 1/2), 0.92 eV for the S vacancy (2+), 1.05 eV for S on Pd (2+), 2.13 eV for interstitial Ge (4+), 1.66 eV for Pd on S (2+), 0.92 eV for S on Pd (+, spin 1/2), 2.40 eV for S on Ge (2+), 2.66 eV for Se on Ge (2+), 1.70 eV for Pd on S (+, spin 1/2), 1.71 eV for interstitial Ge (+, spin 1/2), 1.86 eV for the S vacancy (+, spin 1/2), 2.31 eV for Pd on Se (+, spin 1/2), 2.31 eV for S on Ge (+, spin 1/2) and 2.32 eV for Se on Ge (+, spin 1/2). Where a defect costs more at a greater charge, by these energies it never takes that charge with the Fermi level in the gap. Ge on Pd (+, spin 1/2) has 2 S at 2.44 Å, 1 Pd at 2.55 Å and 2 Se at 2.61 to 2.63 Å, where Pd had 2 S at 2.34 Å and 2 Se at 2.44 Å, and lies 0.8 Å off the site.", "n-type limit: −0.20 eV, counted from the conduction-band bottom into the gap, and so inside the band. Only with the Fermi level there would the Pd vacancy (2−) cost nothing. By HSE06's edges that is too near the edge to tell whether n-type doping is hindered. This is in the same growth. The limit depends on how stable solid PdGeSe₃, solid PdSe₂ and solid PdGeS really are, for which only a predicted structure was used.", "In that growth, with the Fermi level at the conduction-band bottom, the formation energies, in the order in which the acceptors would pin it, are 0.40 eV for the Pd vacancy (2−), 0.72 eV for the S vacancy (2−), 0.87 eV for the Se vacancy (2−), 0.95 eV for Pd on Ge (2−), 1.94 eV for the Ge vacancy (3−, spin 1/2), 2.91 eV for the Ge vacancy (4−), 1.56 eV for Ge on Se (2−), 1.58 eV for Pd on Se (2−), 1.72 eV for Ge on S (2−), 2.76 eV for Pd on Se (3−, spin 1/2), 3.79 eV for Pd on Se (4−), 0.95 eV for the Pd vacancy (−, spin 1/2), 3.93 eV for Pd on S (4−), 2.00 eV for Pd on S (2−), 1.02 eV for the S vacancy (−, spin 1/2), 2.22 eV for interstitial S (2−, spin 1), 1.13 eV for the Se vacancy (−, spin 1/2), 1.21 eV for Pd on S (−, spin 1/2), 3.63 eV for interstitial S (3−, spin 1/2), 3.63 eV for Pd on S (3−, spin 1/2), 1.24 eV for Pd on Ge (−, spin 1/2), 2.62 eV for interstitial Se (2−), 1.65 eV for Ge on S (−, spin 1/2), 1.71 eV for Ge on Se (−, spin 1/2), 1.85 eV for Pd on Se (−, spin 1/2), 1.89 eV for interstitial S (−, spin 1/2) and 2.49 eV for interstitial Se (−, spin 1/2). Where a defect costs more at a greater charge, by these energies it never takes that charge with the Fermi level in the gap. Around the Pd vacancy (2−), one Pd atom nearby moves 1.7 Å, to lie between two empty sites, and then has 4 S at 2.38 Å.", "The Se vacancy (2+), the Se vacancy (+), interstitial Ge (3+), S on Pd (4+), S on Pd (3+), Se on Pd (4+), Se on Pd (3+), Pd on S (4+), Pd on S (3+), Pd on Se (2+), Pd on Se (4+) and Pd on Se (3+) are left out, since each doesn't hold that charge here, and takes electrons from the valence band or from distant atoms. S on Pd (2−), S on Pd (−), Se on Pd (2−) and Se on Pd (−) are left out, since each doesn't hold that charge here, and gives electrons to the conduction band or to distant atoms. Whether a defect holds a charge was tested only in PBEsol or r²SCAN, so a state that is left out might be held with the Fermi level between r²SCAN's band edge and HSE06's. Both limits lie beyond r²SCAN's own band edges, so such a state could pin the Fermi level sooner. A hole or an electron in a wide orbital that is made of a band's own states is taken to move with that band's edge from r²SCAN to HSE06. The formation energies above include that change, which is 0.46 eV for interstitial Pd (3+, spin 1/2), 0.92 eV for interstitial Ge (4+), 0.34 eV for interstitial Ge (+, spin 1/2), 0.92 eV for Se on Ge (2+), 0.46 eV for Se on Ge (+, spin 1/2), 0.46 eV for Pd on Se (+, spin 1/2), 0.68 eV for interstitial S (3−, spin 1/2), 0.68 eV for Pd on S (2−), 0.68 eV for Pd on S (4−), 1.02 eV for Pd on S (3−, spin 1/2), 0.68 eV for Pd on Se (4−) and 0.34 eV for Pd on Se (3−, spin 1/2)."]}, "run_times": {"this_property": ["Our DFT code, r²SCAN single point, 2 runs (10 atoms): 11 s (60 k-points) and 23 s (225 k-points) on 4 vCPUs (AMD EPYC).", "Our DFT code, r²SCAN single point with band energies (10 atoms, 60 k-points, bands at 104 k-points): 9 s on 16 vCPUs (AMD EPYC).", "Our DFT code, r²SCAN single point with band energies, 2 runs (10 atoms, 60 k-points): 13 s (bands at 26 k-points) and 16 s (bands at 32 k-points) on 4 vCPUs (AMD EPYC).", "Our DFT code, HSE06 single point with band energies (10 atoms, 60 k-points, bands at 5 k-points): 2.2 min on 16 vCPUs (Intel Xeon).", "Our DFT code, r²SCAN single point with band energies (10 atoms, 96 k-points, bands at 4 k-points): 10 s on 4 vCPUs (Intel Xeon).", "Our DFT code, r²SCAN DFPT Γ-point phonons, permittivity and Born charges with their ground state (10 atoms, 60 k-points, further k-points of its own for the field's response): 56 s on 16 vCPUs (Intel Xeon).", "pydefect, finite-size charge corrections, 155 runs: 2 to 3 s each on 4 vCPUs, summing to 5.3 min.", "Its runs, timed or not, include those on the perfect crystal, and any on an element, but not those behind its hull of competing phases."]}}